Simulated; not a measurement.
{"formula": "Nb3Te0.75Rh0.25", "space_group": "Pm-3n", "property": "random alloy", "of": {"alloy": "Nb3Te1-xRhx", "x": 0.25}, "method": {"name": "r²SCAN on a special quasirandom cell of 64 atoms, at 0 K and without the entropy of mixing", "program": "The DFT code, and icet 4.0 for the arrangement", "known_error": "We have no test on such alloys, and in our tests on eight alloys of two metals, the mixing energy missed the measured or fitted one by 17 meV per atom on average, and by 48 in Cu–Au."}, "notes": ["Neither end member was found to have moments, and the cell was calculated without spin.", "The cell holds only 4 Rh atoms, so it is a rough stand-in for a random alloy.", "The distances are means over each shared site's 12 nearest atoms."], "values": {"mixing_energy_meV_per_atom": 24.7, "interaction_parameter_eV_per_shared_site": 0.528, "formation_energy_eV_per_atom": -0.227, "density_g_per_cm3": 9.22, "volume_Å3_per_atom": 18.01, "volume_above_vegards_law_percent": 0.2, "mean_nearest_neighbour_distances_Å": {"Nb–Te": 2.94, "Nb–Rh": 2.9}}, "structure": {"cell": {"a": 5.242}, "sites": [["Nb", "6c", 0.25, 0, 0.5], [{"Te": 0.75, "Rh": 0.25}, "2a", 0, 0, 0]], "relaxed_in": "r²SCAN", "starting_structure": "one between the relaxed Nb3Te and Nb3Rh, both begun in the structure of Nb3Te, which is a measured one from the Crystallography Open Database"}, "ground_state": {"method": "r²SCAN", "program": "dft", "energy_above_hull_meV_per_atom": 56}, "notes_on_the_results": {"notes": ["Among measured and predicted phases the hull is of Nb8Rh (I4/mmm), Nb5Te4 (I4/m) and Nb15Rh (Pm-3m), and lies 31 meV per atom below the end members in this structure, from which the mixing energy is taken.", "The mixing energy takes the end members on the cell's own k-points, and would be 24.4 meV per atom with them on their usual meshes. In our tests on small cells of metals, the k-points left errors of up to 4 meV per atom in the mixing energy.", "The structure is the supercell's average, in Nb3Te's symmetry, and the atoms lie up to 0.08 Å from its sites. A learned potential took the relaxation's first steps, and DFT finished it.", "The formation energy is relative to bcc Nb, trigonal Te and fcc Rh."]}, "run_times": {"this_property": ["The learned potential PET-MAD, first guess at the structure, which DFT may not use, 2 runs (8 atoms): 11 to 12 s each on 4 vCPUs (Intel Xeon).", "r²SCAN single point, 5 runs (8 atoms): from 5 s (686 k-points) to 8 s (256 k-points, spin-polarised, light settings) on 4 vCPUs (AMD EPYC), summing to 32 s.", "r²SCAN relaxation (8 atoms, 256 k-points, 4 steps): 5 s on 4 vCPUs (AMD EPYC).", "r²SCAN single point with band energies (8 atoms, 500 k-points, bands at 78 k-points): 9 s on 4 vCPUs (AMD EPYC).", "r²SCAN single point with density of states (8 atoms, 128 k-points, 1,024-point k-mesh for the density of states): 9 s on 4 vCPUs (AMD EPYC).", "r²SCAN+SOC single point with density of states (8 atoms, 128 k-points, 1,024-point k-mesh for the density of states): 8 s on 16 vCPUs (AMD EPYC).", "r²SCAN single point, 11 runs: from 4 s (8 atoms, 256 k-points, light settings) to 1.8 min (8 atoms, 768 k-points) on 4 vCPUs (Intel Xeon), summing to 5.7 min.", "r²SCAN single point (64 atoms, 96 k-points): 5.9 min on 16 vCPUs (Intel Xeon).", "r²SCAN relaxation (8 atoms, 250 k-points, 4 steps): 10 s on 4 vCPUs (Intel Xeon).", "r²SCAN relaxation (64 atoms, 45 k-points, 7 steps): 5.8 min on 16 vCPUs (Intel Xeon).", "r²SCAN single point with band energies (8 atoms, 500 k-points, bands at 78 k-points): 16 s on 4 vCPUs (Intel Xeon).", "The learned potential PET-MAD, relaxations of the shaken end members, with the choice of their supercell (64 atoms): 51 s on 4 vCPUs (AMD EPYC).", "icet and the learned potential PET-MAD, search for a special quasirandom structure, and its relaxation to start DFT from (64 atoms): 21 s on 4 vCPUs (AMD EPYC).", "Together these used 3.7 vCPU-hours.", "Of these, the runs added for a random alloy's supercell (methods run: a learned potential, r²SCAN) used 3.7 vCPU-hours.", "A calculation may also rest on runs that weren't added for it.", "Its runs, timed or not, include those on its pure end members."]}}